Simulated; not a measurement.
{"material": "GaSe-type GaInS₂ (S–In–Ga–S from the bottom) on HfSe₂, parallel", "series": ["One layer on HfSe₂, parallel, on a common lattice: the upper layer changes", "GaSe-type GaInS₂ (S–In–Ga–S from the bottom) on one layer, parallel, on a common lattice: the lower layer changes"], "method": "Plane-wave PAW DFT in VASP, with static nuclei and a dipole correction, for a free-standing stack. It's relaxed in r²SCAN+rVV10 at 480 eV and 12×12 k-points, and again in each of rev-vdW-DF2, optB86b-vdW and LDA, on that method's own lattice. The layers are strained to one lattice, at which their tensions cancel, so there is no moiré. HSE06-D3(BJ) gives single points on the r²SCAN+rVV10 structures, at 350 eV and 9×9 k-points. Levels are generalised Kohn–Sham ones, on the mesh and the lines of symmetry, or for HSE06 on its mesh and at the main method's edges and valleys. Spin–orbit coupling is left out unless it's named, and starts with spin were tried in r²SCAN+rVV10. Each layer's type of structure is assumed, and it may never have been made in that form. The whole upper layer is shifted along the cell's long diagonal, and at each shift only its mean place in the plane is held. Each stacking keeps its symmetry, which in the hollows is threefold. Barriers and stresses are read from a Fourier series through those energies and slopes. Real bilayers switch by moving their walls, so the barrier gives no coercive field. The FFT grids are set by hand, so that compared runs share them, and VASP warns wherever one is under its accurate size.", "definitions": "In the eclipsed stacking the facing anions lie over each other, and the hollow ones are a third and two thirds of the cell's long diagonal from it. A stacking's letters are its planes' sites from the bottom, with capitals for the anions and a space between layers. Two layers are parallel if the sites run the same way from the first plane of each to its second. The binding energy is against the layers alone on the same lattice, per area of one interface, and a spacing is between the facing planes of atoms. The potential's step is the electrostatic potential in the vacuum above less that below, and so is positive where the dipole points up. An electron's vacuum level is that much higher below than above. The polarisation is the dipole per area, which is ε₀ times the step. The moved electrons are those that cross the middle of a gap as the layers are put together.", "known_errors": ["Against measurements, r²SCAN+rVV10's mean absolute error, as a share of their mean, is 16% for the steps of BN's and four dichalcogenides' parallel stacks of 2 to 6 layers (chiefly Wang et al., arXiv:2108.07659, and Cao et al., arXiv:2407.20303; 14 values, mostly too low; 18% in changes between like cases, with 13 of 16 the right way; mark met); 2.8% for a BN bilayer's steps up to 1.7 GPa (arXiv:2609.30491; 5 values, mostly too high; 13% in changes between like cases, with 10 of 10 the right way; mark met); 6% for the splittings at K between the layers of WSe₂ (2 values; 36% in changes between like cases, with 1 of 1 the right way; mark met); 7% for bilayers' shear modes (10 values, mostly too low; 29% in changes between like cases, with 4 of 4 the right way; mark met); 6% for their breathing modes (7 values, mostly too low; 48% in changes between like cases, with 5 of 5 the right way; mark met); 51% for a shear wall's width in WS₂ (Weston et al., arXiv:1911.12664, who don't define it; 1 value, too high; mark missed); 0.3% for hexagonal layers' lattice constants, against their bulk crystals' (11 values, mostly too high; 2.2% in changes between like cases, with 53 of 53 the right way; mark met); 1.6% for the distances between layers' middles, against their bulk crystals' (13 values, mostly too high; 3.4% in changes between like cases, with 67 of 67 the right way; mark met). The marks are our own, and were set beforehand.", "Barriers and binding energies weren't checked against measurements. In an early sample of these bilayers, the bridge's energy differs from the RPA's by 6% (40 cases, and 30% at worst) in r²SCAN+rVV10, and by 77% (40 cases, mostly above, and 124% at worst) in HSE06-D3(BJ). Neither the RPA nor HSE06-D3(BJ) has its own spacings, on which that energy depends steeply.", "The LDA has no long-range dispersion. Its binding energies in an early sample of bilayers differ from r²SCAN+rVV10's by 34% (144 cases, mostly below, and 50% at worst).", "In an early sample, Quantum ESPRESSO differs from VASP by 7% (47 cases, mostly below, and at worst −9.9 against +1.9 mV) in the step, and 11% (56 cases, mostly below, and 18% at worst) in the bridge's energy. Each such percentage is the sum of the differences' sizes over the sum of the values'. A later case can differ by more than the sample's worst.", "A Janus layer's own step differs between the codes through Quantum ESPRESSO's potentials, which were made for PBE. In one MoSSe layer its step is 11% under VASP's with PseudoDojo's and 5% over with SG15's, while harder potentials move VASP's by under 2%.", "Band edges and gaps weren't checked against measurements. These methods' gaps, HSE06's included, are usually under a free layer's quasiparticle gap."], "layers_from_the_bottom": [{"layer": "HfSe₂", "structure": "octahedral (T)", "r²SCAN+rVV10": {"own_lattice_constant_A": 3.748, "strain_percent": -0.54, "size_of_its_own_step_V": 0.0}}, {"layer": "GaSe-type GaInS₂ (S–In–Ga–S from the bottom)", "structure": "of GaSe's type", "r²SCAN+rVV10": {"own_lattice_constant_A": 3.709, "strain_percent": 0.51, "size_of_its_own_step_V": 0.381}}], "symmetry": "The two hollow stackings aren't related by symmetry, so they can differ in energy, and their dipoles needn't be opposite.", "lattice_constant_A": {"r²SCAN+rVV10": 3.728, "rev-vdW-DF2": 3.734, "optB86b-vdW": 3.726, "LDA": 3.667}, "binding_energy_in_the_lower_hollow_meV_per_A2": {"r²SCAN+rVV10": 16.36, "LDA": 11.48}, "stackings": {"first hollow": {"sites": "AbC AbbA", "spacing_A": {"r²SCAN+rVV10": 3.081, "rev-vdW-DF2": 2.985, "optB86b-vdW": 2.991, "LDA": 2.829}, "potential's_step_mV": {"r²SCAN+rVV10": 380.0, "rev-vdW-DF2": 313.0, "optB86b-vdW": 329.9, "LDA": 373.0, "HSE06-D3(BJ)": 391.2}, "upward_force_left_on_the_upper_layer_eV_per_A_per_cell": {"HSE06-D3(BJ)": -0.099}, "electrons_moved_up_1e12_per_cm2": {"r²SCAN+rVV10": [0.61]}, "shear_mode_of_rigid_layers_per_cm": {"r²SCAN+rVV10": 14.8, "rev-vdW-DF2": 15.5, "optB86b-vdW": 15.5, "LDA": 17.1}, "breathing_mode_of_rigid_layers_per_cm": {"r²SCAN+rVV10": 27.2, "rev-vdW-DF2": 27.9, "optB86b-vdW": 27.8, "LDA": 29.9}, "gap_eV": {"r²SCAN+rVV10": 0.855, "rev-vdW-DF2": 0.487, "optB86b-vdW": 0.471, "LDA": 0.251, "HSE06": 1.2}, "valence_and_conduction_edges_against_the_vacuum_above_eV": {"r²SCAN+rVV10": [-5.479, -4.624], "rev-vdW-DF2": [-5.368, -4.881], "optB86b-vdW": [-5.296, -4.825], "LDA": [-5.196, -4.945], "HSE06": [-5.656, -4.456]}, "their_places": {"r²SCAN+rVV10": ["Γ, with 100% and 0% on the layers from the bottom", "M, with 99% and 1% on the layers from the bottom"], "rev-vdW-DF2 with spin–orbit coupling": ["Γ, with 100% and 0% on the layers from the bottom", "M, with 99% and 1% on the layers from the bottom"], "HSE06": ["Γ, with 100% and 0% on the layers from the bottom", "M, with 99% and 1% on the layers from the bottom"]}}, "second hollow": {"sites": "AbC BccB", "energy_over_the_first_hollow_meV_per_cell": {"r²SCAN+rVV10": 9.93, "optB86b-vdW": 15.15, "LDA": 20.83, "HSE06-D3(BJ)": 20.62}, "spacing_A": {"r²SCAN+rVV10": 3.182, "rev-vdW-DF2": 3.101, "optB86b-vdW": 3.105, "LDA": 2.987}, "potential's_step_mV": {"r²SCAN+rVV10": 339.0, "rev-vdW-DF2": 273.2, "optB86b-vdW": 289.8, "LDA": 318.9, "HSE06-D3(BJ)": 357.6}, "upward_force_left_on_the_upper_layer_eV_per_A_per_cell": {"HSE06-D3(BJ)": -0.098}, "electrons_moved_up_1e12_per_cm2": {"r²SCAN+rVV10": [1.25]}, "shear_mode_of_rigid_layers_per_cm": {"r²SCAN+rVV10": 11.6, "rev-vdW-DF2": 11.3, "optB86b-vdW": 11.4, "LDA": 11.0}, "breathing_mode_of_rigid_layers_per_cm": {"r²SCAN+rVV10": 27.2, "rev-vdW-DF2": 28.1, "optB86b-vdW": 28.0, "LDA": 28.8}, "gap_eV": {"r²SCAN+rVV10": 0.852, "rev-vdW-DF2": 0.486, "optB86b-vdW": 0.47, "LDA": 0.248, "HSE06": 1.2}, "valence_and_conduction_edges_against_the_vacuum_above_eV": {"r²SCAN+rVV10": [-5.505, -4.653], "rev-vdW-DF2": [-5.39, -4.904], "optB86b-vdW": [-5.32, -4.85], "LDA": [-5.222, -4.973], "HSE06": [-5.676, -4.477]}, "their_places": {"r²SCAN+rVV10": ["Γ, with 100% and 0% on the layers from the bottom", "M, with 99% and 1% on the layers from the bottom"], "rev-vdW-DF2 with spin–orbit coupling": ["Γ, with 100% and 0% on the layers from the bottom", "M, with 99% and 1% on the layers from the bottom"], "HSE06": ["Γ, with 100% and 0% on the layers from the bottom", "M, with 99% and 1% on the layers from the bottom"]}}, "bridge": {"sites": "midway between the hollows", "energy_over_the_first_hollow_meV_per_cell": {"r²SCAN+rVV10": 18.87, "LDA": 25.33, "HSE06-D3(BJ)": 31.94}, "spacing_A": {"r²SCAN+rVV10": 3.233, "LDA": 3.022}, "potential's_step_mV": {"r²SCAN+rVV10": 374.9, "LDA": 369.8, "HSE06-D3(BJ)": 389.3}, "upward_force_left_on_the_upper_layer_eV_per_A_per_cell": {"HSE06-D3(BJ)": -0.096}}, "eclipsed": {"sites": "AbC CaaC", "energy_over_the_first_hollow_meV_per_cell": {"r²SCAN+rVV10": 73.74, "optB86b-vdW": 78.31, "LDA": 71.46, "HSE06-D3(BJ)": 119.8}, "spacing_A": {"r²SCAN+rVV10": 3.721, "rev-vdW-DF2": 3.615, "optB86b-vdW": 3.616, "LDA": 3.53}, "potential's_step_mV": {"r²SCAN+rVV10": 424.7, "rev-vdW-DF2": 368.3, "optB86b-vdW": 383.8, "LDA": 439.5, "HSE06-D3(BJ)": 438.4}, "upward_force_left_on_the_upper_layer_eV_per_A_per_cell": {"HSE06-D3(BJ)": -0.089}}}, "sliding_between_the_hollows": {"change_in_the_step_from_the_first_to_the_second_mV": {"r²SCAN+rVV10": -41.0, "rev-vdW-DF2": -39.8, "optB86b-vdW": -40.1, "LDA": -54.1, "HSE06-D3(BJ)": -33.6}, "half_the_change_in_polarisation_pC_per_m": {"r²SCAN+rVV10": 0.182, "rev-vdW-DF2": 0.176, "optB86b-vdW": 0.178, "LDA": 0.24, "HSE06-D3(BJ)": 0.149}, "methods_agree_on_that_change's_sign": "yes", "methods_agree_on_the_lower_hollow": "yes", "barrier_from_the_lower_hollow_meV_per_cell": {"r²SCAN+rVV10": 19.19, "LDA": 26.56}, "barrier_from_the_lower_hollow_meV_per_A2": {"r²SCAN+rVV10": 1.594, "LDA": 2.281}, "barrier_from_the_higher_hollow_meV_per_cell": {"r²SCAN+rVV10": 9.26, "LDA": 5.73}, "largest_shear_stress_out_of_the_lower_hollow_MPa": {"r²SCAN+rVV10": 340.0, "optB86b-vdW": 397.0, "LDA": 477.0}}, "r²SCAN+rVV10_along_the_long_diagonal": {"shift_from_the_eclipsed_stacking_A": [0.0, 1.076, 2.152, 2.691, 3.229, 3.767, 4.305, 5.381], "energy_meV_per_cell": [73.74, 46.88, 0.0, 9.9, 18.87, 15.78, 9.93, 47.72], "spacing_A": [3.721, 3.456, 3.081, 3.158, 3.233, 3.218, 3.182, 3.469], "potential's_step_mV": [424.7, 411.2, 380.0, 383.7, 374.9, 353.2, 339.0, 399.1]}, "r²SCAN+rVV10_structure_in_the_first_hollow": {"cell_A": [[3.2287, -1.8641, 0.0], [3.2287, 1.8641, 0.0], [0.0, 0.0, 26.0]], "fractional_positions": {"Se": "0.0000 0.0000 0.2861; 0.6667 0.6667 0.4067", "Hf": "0.3333 0.3333 0.3464", "S": "0.0000 0.0000 0.5252; 0.0000 0.0000 0.7131", "In": "0.3333 0.3333 0.5734", "Ga": "0.3333 0.3333 0.6741"}}, "run_times": ["r²SCAN+rVV10 relaxation in VASP, 10 runs (3 to 4 atoms): 83 to 598 s each on 8 vCPUs (AMD EPYC, Intel Xeon).", "r²SCAN+rVV10 relaxation in VASP, 10 runs (4 to 7 atoms): 334 to 1,356 s each on 16 vCPUs (AMD EPYC, Intel Xeon).", "r²SCAN+rVV10 single point and bands in VASP, 2 runs (7 atoms): 309 to 640 s each on 32 vCPUs (AMD EPYC).", "r²SCAN+rVV10 single points in VASP, 2 runs (7 atoms): 945 to 1,795 s each on 16 vCPUs (AMD EPYC, Intel Xeon).", "rev-vdW-DF2 relaxation in VASP, 13 runs (3 to 7 atoms): 24 to 477 s each on 8 vCPUs (AMD EPYC, Intel Xeon).", "rev-vdW-DF2 relaxation in VASP, 5 runs (7 atoms): 446 to 1,175 s each on 16 vCPUs (AMD EPYC).", "rev-vdW-DF2 single point and bands in VASP, 2 runs (7 atoms): 152 to 263 s each on 16 vCPUs (AMD EPYC).", "rev-vdW-DF2 single point and bands with spin–orbit coupling in VASP, 2 runs (7 atoms): 867 to 903 s each on 32 vCPUs (AMD EPYC, Intel Xeon).", "rev-vdW-DF2 single points in VASP, 2 runs (7 atoms): 662 to 718 s each on 8 vCPUs (AMD EPYC).", "optB86b-vdW relaxation in VASP, 13 runs (3 to 7 atoms): 44 to 533 s each on 8 vCPUs (AMD EPYC, Intel Xeon).", "optB86b-vdW relaxation in VASP, 5 runs (7 atoms): 353 to 686 s each on 16 vCPUs (AMD EPYC, Intel Xeon).", "optB86b-vdW single point and bands in VASP, 2 runs (7 atoms): 269 to 291 s each on 16 vCPUs (AMD EPYC, Intel Xeon).", "optB86b-vdW single points in VASP, 2 runs (7 atoms): 670 to 1,179 s each on 8 vCPUs (AMD EPYC).", "LDA relaxation in VASP, 13 runs (3 to 7 atoms): 31 to 391 s each on 8 vCPUs (AMD EPYC, Intel Xeon).", "LDA relaxation in VASP, 5 runs (7 atoms): 511 to 1,231 s each on 16 vCPUs (AMD EPYC, Intel Xeon).", "LDA single point and bands in VASP, 2 runs (7 atoms): 119 to 165 s each on 16 vCPUs (AMD EPYC, Intel Xeon).", "LDA single points in VASP, 2 runs (7 atoms): 373 to 589 s each on 8 vCPUs (AMD EPYC).", "HSE06-D3(BJ) single point in VASP, 4 runs (7 atoms): 1,127 to 2,042 s each on 32 vCPUs (AMD EPYC, Intel Xeon).", "r²SCAN+rVV10 single points with spin in VASP, 2 runs (7 atoms): 536 to 860 s each on 16 vCPUs (AMD EPYC, Intel Xeon).", "r²SCAN+rVV10 single points of the layers, together and alone, in VASP, 2 runs (7 atoms): 321 to 496 s each on 16 vCPUs (AMD EPYC).", "r²SCAN+rVV10 relaxation in VASP (7 atoms): 808 s on 32 vCPUs (AMD EPYC)."]}